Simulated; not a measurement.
{"property": "adsorption energy", "adsorbate": "CHF3", "adsorbate_name": "trifluoromethane", "adsorbate_formula": "CHF3", "surface": "bare monoclinic HfO₂(-111)", "series": ["Adsorption of the fluoromethanes on bare monoclinic HfO₂(-111), changing the number of F", "Adsorption of compounds of C on bare monoclinic HfO₂(-111), changing the ligands", "Adsorption of CHF3 on bare oxides, changing the oxide", "Adsorption of CHF3 on monoclinic HfO₂(-111), changing how the surface is ended"], "definition": "The energy of the slab with one adsorbate, less those of the relaxed clean slab and the free adsorbate, so that a negative one means binding. It has no zero-point, thermal or spin–orbit term.", "method": "Plane-wave PAW DFT, with a dipole correction and Gaussian smearing of 0.01 eV, extrapolated to none. r²SCAN+rVV10 relaxed the slabs at a cutoff of 570 eV with the Γ point. rev-vdW-DF2, RPBE-D3, HSE06-D3 and ωB97M-V are self-consistent single points on those structures, at 510 eV (570 for ωB97M-V). D3 is the dftd3 library's, with zero damping for RPBE and Becke–Johnson damping for HSE06. The free adsorbate is in a box, at Γ. The DFT code's cutoffs are the middle of a smooth edge, and its single points have its search for lower electronic states. The slab's runs have no spin, and that with the adsorbate was tested for a magnetic state.", "slab": "The slab was cut from the bulk crystal, with 3 trilayers, of which the lowest is held. Its back is bare and relaxed. Its cell has 72 O and 36 Hf, and one adsorbate on one side, which is 0.76 per nm².", "search": "The learned potential PET-MAD with D3 and another learned potential proposed poses from 208 starts and 48 further moves. DFT took a few steps in 10 trials, and went on to relax 3. The search was for the whole molecule, and didn't look for its reactions, whose products may lie much lower. Starts were put in contact, so a barrier may lie between the gas and a structure here.", "known_errors": "Against 25 measured energies of small molecules on bare MgO, TiO₂ and ZnO, r²SCAN+rVV10 passed our check. It missed them by 0.12 eV on average (20% of their mean), always binding too strongly, and changes between like cases by 0.08 eV (23%). The other methods' errors in the energies were 9% in rev-vdW-DF2, 17% in RPBE-D3, 24% in HSE06-D3 and 19% in ωB97M-V. None of those adsorbates had F, so this case counts as unchecked. In 76 adsorptions of molecules on silicon and, less often, its oxide and nitride, mostly weak ones, the mean differences from our values corrected to CCSD(T) were 8% (0.05 eV) for r²SCAN+rVV10, 10% for rev-vdW-DF2, 12% for ωB97M-V, 15% for RPBE-D3 and 17% for HSE06-D3. In 70 random cases, two searches that were at least as thorough as this one differed by over 0.05 eV in five (by up to 1.2 eV, or about 50%), and in a sixth only one of them found a minimum with the molecule whole. So a lower structure is missed in a few per cent or more. In 25 cases, 1.3 to 2 times the area moved the energy by 0.02 eV on average (1%), and 0.19 at most. In 27 cases on nine crystalline faces, a slab half as thick again moved it by 0.01 eV on average (1%) and 0.08 at most, but on rutile TiO₂(110) the thickness moved it by up to 0.3 eV (12%).", "adsorption_energy_eV": {"r²SCAN+rVV10": -0.76, "rev-vdW-DF2": -0.55, "RPBE-D3": -0.4, "HSE06-D3": -0.61, "ωB97M-V": -0.77}, "agreement": "The 5 functionals agree on the sign. They span 0.37 eV, or 49% of r²SCAN+rVV10's value.", "log10_of_the_desorption_rate_per_s": {"about": "Only an estimate, which takes the binding energy for the barrier. Its prefactor of 1e16 per second is assumed, and could be off by two or three powers of ten. Each 0.1 eV of error in the energy is about another, and r²SCAN+rVV10 mostly binds too strongly, so the true rate is probably higher, and may lie outside the range. A reaction may come first.", "150 °C": {"r²SCAN+rVV10": 7, "range_over_the_functionals": [7, 11]}, "300 °C": {"r²SCAN+rVV10": 9, "range_over_the_functionals": [9, 12]}}, "in_r²SCAN+rVV10": {"geometry": {"about": "A bond here is a distance within 0.4 Å of the sum of two covalent radii, or 0.3 Å with H.", "binding": "1 of its F is bonded to 1 Hf of the surface.", "bonds_to_the_surface": {"adsorbate F (which had bonds to 1 C) to surface Hf (which had bonds to 6 O)": {"ang": [2.49], "bond_index_ICOBI": [0.14]}}, "height_of_its_lowest_F_over_the_outermost_O_ang": 1.25, "its_most_changed_bonds_free_and_adsorbed_ang": {"C–F": [[1.338, 1.378], [1.339, 1.362], [1.338, 1.319]], "C–H": [[1.091, 1.096]]}, "largest_move_in_the_slab_but_for_H_ang": {"O": 0.1}, "shortest_distance_to_its_periodic_images_ang": 9.72}, "parts_of_the_energy_eV": {"straining_the_slab": 0.07, "straining_the_adsorbate": 0.06, "joining_the_two_in_those_shapes": -0.89}, "rVV10's_term_within_the_whole_eV": -0.25, "bader_charges_e": {"net_on_the_adsorbate's_atoms": -0.03, "at_its_closest_bonds_before_and_after": {"adsorbate F (which had bonds to 1 C)": [-0.67, -0.68], "surface Hf (which had bonds to 6 O)": [2.69, 2.71]}}, "dipole_of_the_free_adsorbate_debye": 1.56, "shift_of_the_vacuum_level_on_adsorption_eV": -0.1, "vibrations": {"about": "Harmonic and unscaled. The slab is fixed. Modes against the surface are rough, and those under 100 cm⁻¹ aren't listed.", "free_per_cm": [3102, 1376, 1375, 1133, 1128, 1125, 696, 503, 503], "adsorbed_per_cm": [3036, 1426, 1399, 1179, 1039, 980, 680, 509, 495, 153, 127, 111], "change_of_zero_point_energy_on_adsorption_eV": 0.02}, "other_relaxed_structures": [{"binding": "2 of its F are each bonded to 1 Hf of the surface.", "closest_bonds": ["adsorbate F (which had bonds to 1 C) to surface Hf (which had bonds to 6 O), 2.57 Å", "adsorbate F (which had bonds to 1 C) to surface Hf (which had bonds to 6 O), 2.65 Å"], "energy_from_the_same_zero_eV": -0.62}], "structure": {"about": "In Å, from the slab's nearest atom, with z along the outward normal.", "cell_ang": [[11.87, 0.0, 0.0], [-4.945, 11.033, 0.0], [0.0, 0.0, 26.0]], "adsorbate": ["C -0.23 -2.55 1.68", "H -0.08 -1.56 1.26", "F -1.44 -3.05 1.26", "F -0.25 -2.59 3.00", "F 0.72 -3.43 1.26"], "nearest_atoms_of_the_slab": ["O 0.00 0.00 0.00", "Hf -2.14 -3.03 -1.13", "O -0.13 -2.43 -1.23", "Hf 1.01 -4.23 -1.42", "O -0.91 -4.78 -0.99", "O -3.33 -4.58 -0.44", "O -2.72 -0.94 -0.54", "Hf 1.10 -0.78 -1.47", "O 2.90 -4.65 -0.56", "O 2.93 -0.88 -0.44", "Hf -1.52 0.91 -0.91", "O 2.23 -2.67 -2.14"]}}, "orbital_levels_from_the_vacuum_eV": {"about": "A thin slab's edges differ from a thick crystal's, and may be those of either face. An empty level within 1.2 eV of the vacuum is left out.", "r²SCAN+rVV10": {"clean_slab_over_the_whole_zone": {"highest_filled": -6.84, "lowest_empty": -2.36}, "free_adsorbate": {"highest_filled": -9.95}, "clean_slab_on_the_mesh": {"highest_filled": -6.86, "lowest_empty": -2.3}, "with_the_adsorbate_on_the_mesh": {"highest_filled": -6.76, "lowest_empty": -2.21, "shares_of_those_on_the_adsorbate": [0.0, 0.0]}}, "HSE06": {"clean_slab_over_the_whole_zone": {"highest_filled": -7.52, "lowest_empty": -1.91}, "free_adsorbate": {"highest_filled": -11.04}, "with_the_adsorbate_on_the_mesh": {"highest_filled": -7.46, "lowest_empty": -1.77, "shares_of_those_on_the_adsorbate": [0.0, 0.01]}}}, "runs_below": "They are those on the slab with its adsorbate, and any that ran out of memory. The references' had like inputs, and are left out with their warnings. The first steps were stopped after six on purpose, which the DFT code can call a failure.", "run_times": ["relaxations with a learned potential, and not DFT (113 atoms): 22 s on one shared H100.", "search for poses with the learned potential PET-MAD-S 1.6.0 and D3 (113 atoms): 1,818 s on 16 vCPUs (AMD EPYC).", "r²SCAN+rVV10 first steps from several poses in the DFT code, 3 runs (113 atoms): 556 to 854 s each on 8 vCPUs (AMD EPYC, Intel Xeon).", "r²SCAN+rVV10 relaxation, 2 runs (113 atoms): 171 to 243 s each on 8 vCPUs (AMD EPYC).", "r²SCAN+rVV10 forces at displaced structures, for vibrations, in the DFT code (113 atoms): 1,357 s on 8 vCPUs (AMD EPYC).", "r²SCAN+rVV10 single point, 2 runs (113 atoms): 316 to 907 s each on 8 vCPUs (AMD EPYC, Intel Xeon).", "rev-vdW-DF2 and RPBE single points (113 atoms): 62 s on 8 vCPUs (AMD EPYC).", "HSE06 single point (113 atoms): 15 s on one H200.", "ωB97M-V single point (113 atoms): 31 s on one H200."]}